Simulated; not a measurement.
{"formula": "TiRu", "space_group": "Pm-3m", "property": "relaxed structure and ground state", "method": {"name": "OFR2", "program": "VASP 6.6.1", "in_general": "The crystal is relaxed with density functional theory in VASP, a plane-wave PAW code, using OFR2, a meta-GGA functional that takes the density's Laplacian in place of the orbitals' kinetic energy, with spin. DFT starts from a learned potential's guess (PET-MAD or PET-OMat) where that lies near the starting structure, and from the starting structure too where the guess goes far. A few collinear magnetic orders are tried wherever a moment survives, and the relaxation keeps the starting symmetry unless such an order lowers it. All this is at 0 K, for perfectly ordered crystals, without zero-point energy, spin–orbit coupling, a Hubbard U or long-range dispersion forces. VASP gives the energies, forces and stresses, and our own optimiser moves the atoms and the cell, with the stress corrected for the finite cutoff. In our tests 14 of 17 magnets with up to four atoms gave a result, for 4 to 38 core-hours each, and most larger ones hadn't after three hours on 16 CPUs. Its stress missed its energy's slope by enough to move the volumes of elemental H, Mn and Fe by 4 to 5%, and its forces on Zr were noisy by up to 0.08 eV/Å. Two elements that it doesn't take here converged in it to energies that seem too low by over 0.1 eV per atom, and a compound could do the same.", "caveats": ["In our tests this functional took one or more elements, which it isn't run on, to energies that seem too low by over 0.1 eV per atom. A compound could do the same."]}, "values": {"volume_Å3_per_atom": 14.24, "density_g_per_cm3": 8.68, "formation_energy_eV_per_atom": -0.787, "band_gap_eV": 0.0, "magnetic_order": "none"}, "structure": {"cell": {"a": 3.054}, "sites": [["Ti", "1a", 0, 0, 0], ["Ru", "1b", 0.5, 0.5, 0.5]], "relaxed_in": "OFR2", "starting_structure": "a measured one from the Crystallography Open Database", "before_relaxation": {"space_group": "Pm-3m", "cell": {"a": 3.07}, "sites": [["Ti", "1a", 0, 0, 0], ["Ru", "1b", 0.5, 0.5, 0.5]]}}, "measured": ["Measured at an unlisted temperature: a = 3.070 Å (Russian Metallurgy, page 155, 1973; COD 1537946). The relaxed volume is 1.6% smaller."], "notes_on_the_results": {"notes": ["Relaxed TiRu: space group Pm-3m, 2 atoms in the primitive cell, 14.24 Å³ per atom, 8.68 g/cm³", "Neighbours: Ti has 8 Ru at 2.64 Å and 6 Ti at 3.05 Å. Ru has 8 Ti at 2.64 Å and 6 Ru at 3.05 Å.", "Formation energy: −0.787 eV per atom, from hcp Ti (space group P6_3/mmc) and hcp Ru (space group P6_3/mmc).", "Magnetism: no moments. No lower state came from starting with parallel spins.", "Band gap (OFR2): none, so it is a metal. Its electrons could fill whole bands, but these overlap the next by at least 1.63 eV. The density of states at the Fermi level, averaged over about 0.1 eV, is 0.23 per eV per atom."]}, "run_times": {"this_calculation": ["VASP, OFR2 single point, 3 runs (2 atoms, light settings): from 22 s (256 k-points, spin-polarised) to 41 s (1,372 k-points, spin-polarised) on 4 vCPUs (AMD EPYC), summing to 91 s.", "The learned potential PET-OMat, finite-difference Hessian to precondition DFT's relaxation, 2 runs (2 atoms): 7 to 12 s each on 4 vCPUs.", "VASP, OFR2 relaxation, 2 runs (2 atoms): 56 s (1,458 k-points, 2 steps) and 2.2 min (4,000 k-points, 3 steps) on 4 vCPUs (AMD EPYC).", "VASP, OFR2 single point with band energies (2 atoms, 1,458 k-points, bands at 140 k-points): 46 s on 4 vCPUs (AMD EPYC).", "Together these used 23 vCPU-minutes."]}}